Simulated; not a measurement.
{"formula": "Ca2PtCu3Ga4", "space_group": "P-4m2", "property": "orbital make-up of the electronic states", "method": {"name": "r²SCAN, with Löwdin's projections of the states", "program": "our DFT code", "known_error": "In our tests on 61 crystals, our DFT code and VASP agreed within 0.05 eV on a centre and 1 point on a share nine times in ten, but another choice of orbitals often changes a share by 10 to 60% of itself, and typically moves a centre by 0.1 eV, or by 0.3 for an early metal's d and 0.7 for a metal's p."}, "notes": ["Our DFT code projects the states on free atoms' orbitals, made orthogonal by Löwdin's method, and our own script averages over energy, so counts and shares are approximate.", "A shell's centre is the mean energy of the middle 80% of its filled states, over all its element's atoms, and its marks are the means around their 10% and 90% points. Its count includes its share of the bonds, so a formally empty shell has one too.", "Energies are from the Fermi level, and states are counted down to −12 eV, or −17 for Ga 4s and Ga 4p. A shell may have gaps between its marks, so its centre is a mean and needn't be a level. Weight in a distant band can pull a mark far out, and the centre too.", "Densities of states are of both spins, and are converged to about 5%, except beside narrow peaks and in dips. Those at the Fermi level are averaged over about 0.1 eV, so beside a steep edge they take in its tail.", "The rest of the states lies in shells that aren't named, such as most elements' outer s, or in no orbital, as between the atoms. Most metals' empty p shells aren't projected on, so their neighbours' counts and shares take in part of that weight.", "The empty d shell of Ca is projected on for the shares, and not for the counts.", "The d shell of Ca is wide enough to take in part of the neighbours' states, so its weight at the Fermi level can be too high.", "These states are calculated without spin–orbit coupling, which would split Pt 5d."], "structure": {"cell": {"a": 4.104, "c": 10.473}, "sites": [["Ca", "2g", 0, 0.5, 0.2538], ["Pt", "1a", 0, 0, 0], ["Cu", "1b", 0.5, 0.5, 0], ["Cu", "2g", 0, 0.5, 0.6338], ["Ga", "1c", 0.5, 0.5, 0.5], ["Ga", "1d", 0, 0, 0.5], ["Ga", "2g", 0, 0.5, 0.8658]], "relaxed_in": "r²SCAN", "starting_structure": "a calculated one from the Alexandria database"}, "values": {"filled_shells": {"Pt 5d": {"electrons_per_atom": 9.0, "centre_eV": -3.67, "lower_mark_eV": -5.3, "upper_mark_eV": -2.0}, "Cu 3d": {"electrons_per_atom": 9.7, "centre_eV": -3.33, "lower_mark_eV": -4.1, "upper_mark_eV": -2.6}, "Ga 4s": {"electrons_per_atom": 1.4, "centre_eV": -6.47, "lower_mark_eV": -9.0, "upper_mark_eV": -1.7}, "Ga 4p": {"electrons_per_atom": 2.6, "centre_eV": -2.86, "lower_mark_eV": -6.5, "upper_mark_eV": -0.4}}, "states_at_the_fermi_level_per_eV_per_atom": 0.42, "mean_states_per_eV_per_atom_in_ranges_from_the_fermi_level": {"−1.5 to 0 eV": 0.42, "−0.3 to 0 eV": 0.41, "0 to 0.3 eV": 0.4, "0 to 1.5 eV": 0.37}, "shares_at_the_fermi_level_percent": {"Ga 4p": 50, "Ca 3d": 19, "Pt 5d": 8, "Cu 3d": 8, "Ga 4s": 4, "the rest": 10}, "states_at_the_fermi_level_per_eV_per_atom_of_its_element": {"Ca 3d": 0.4, "Pt 5d": 0.35, "Cu 3d": 0.11, "Ga 4s": 0.04, "Ga 4p": 0.53}}, "ground_state": {"method": "r²SCAN", "program": "our DFT code", "energy_above_hull_meV_per_atom": 37, "magnetic_order": "none"}, "notes_on_the_results": {"notes": ["Within 1.5 eV of the Fermi level the density of states, per eV and atom and averaged over about 0.1 eV, is highest (0.48) at −0.45 eV. Within 1.5 eV of the Fermi level it is lowest (0.28) at +1.40 eV."]}, "run_times": {"this_property": ["Our DFT code, r²SCAN single point with density of states, 2 runs (10 atoms, 324 k-points, 1,792-point k-mesh for the density of states): 33 to 37 s each on 16 vCPUs (AMD EPYC).", "Of these, the runs added for the analysis of the shells (methods run: r²SCAN) used 9.9 vCPU-minutes.", "Of these, the runs added for the analysis of the Fermi level (methods run: r²SCAN) used 8.8 vCPU-minutes.", "A calculation may also rest on runs that weren't added for it."]}}